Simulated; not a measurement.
{"formula": "InP", "space_group": "F-43m", "property": "a dopant's or impurity's charge states, levels and formation energy", "of": {"defect": "interstitial Pt"}, "series": ["Guests between the atoms in InP (F-43m)", "Pt between the atoms in different crystals"], "results": {"r²SCAN+rVV10": {"method": {"name": "r²SCAN+rVV10 supercell at one k-point, searched from several starting structures in PBEsol, corrected for its size, and set against HSE06's band edges, with the energies of the states that are stable or nearly so from a larger supercell of 128 atoms at four k-points", "program": "VASP 6.6.1 for the supercells and the alignment of the band edges, and our DFT code for the host's permittivities, gap in HSE06 and competing phases, with our own scripts for the search, the relaxations and the size correction", "known_error": "As it's run here, against 10 measured levels of interstitials (all in Si or Ge), this method was 0.08 eV off on average, or 7% of the gap (18% at worst), where guessing mid-gap is 27% off. Any that it didn't find in the gap (2) count as at its edge. That passed our mark. As it's run here, against 33 measured levels of 4d and 5d metals on a site (21 in Si or Ge), this method was 0.18 eV off on average, or 14% of the gap (35% at worst), and mostly too high, where guessing mid-gap is 26% off. Any that it didn't find in the gap (5) count as at its edge. That passed our mark. The tests of the method as it's run here weren't blind: the calculation, and our rules for which values count, were refined after results on those cases had been seen, though nothing was fitted to them. Formation energies were checked only for 8 interstitial 3d metals in Si, and were 0.43 eV (16%) from measured ones on average, and mostly too low.", "formation_energies": "They are VASP's, all lowered by 0.01 eV, which is our DFT code's difference from it on single points at a charge of 0, each with its own elements. That is because VASP's PAW files here are lighter."}, "values": {"host_band_gap_in_HSE06_eV": 1.42, "stable_charges": [2, 1, 0], "further_charges_may_be_stable": true, "transition_levels": [{"charges": "+2/+1", "above_valence_band_eV": 0.02, "below_conduction_band_eV": 1.39}, {"charges": "+1/0", "above_valence_band_eV": 0.46, "below_conduction_band_eV": 0.95}], "formation_energy_with_fermi_level_at_valence_band_top_eV": {"+2": 2.35, "+1": 2.37, "0": 2.83}, "formation_energy_with_fermi_level_in_mid_gap_eV": 2.83, "growth_for_these_energies": {"favours_the_defect": "most", "chemical_potentials_from_elements_at_0_K_eV": {"Pt": -1.37}, "in_equilibrium_with": ["solid PtIn₂ from the Materials Project", "solid PtP₂ from the Materials Project"]}, "unpaired_electrons": {"+2": 0, "+1": 1, "0": 0}}, "bader_charges": {"method": "Bader's partition of r²SCAN+rVV10's density in our DFT code, on VASP's structures and spins, in units of e. They are usually much smaller than formal charges.", "by_the_cell's_charge": {"+2": {"guest": -0.45, "nearest_neighbours": [{"element": "In", "count": 3, "mean_charge": 0.98, "in_the_perfect_crystal": 0.97}, {"element": "P", "count": 3, "mean_charge": -0.73, "in_the_perfect_crystal": -0.97}]}, "+1": {"guest": -0.49, "nearest_neighbours": [{"element": "In", "count": 3, "mean_charge": 0.98, "in_the_perfect_crystal": 0.97}, {"element": "P", "count": 3, "mean_charge": -0.8, "in_the_perfect_crystal": -0.97}]}, "0": {"guest": -0.56, "nearest_neighbours": [{"element": "In", "count": 3, "mean_charge": 0.98, "in_the_perfect_crystal": 0.97}, {"element": "P", "count": 3, "mean_charge": -0.87, "in_the_perfect_crystal": -0.97}]}}}, "second_code": {"method": "Our DFT code repeated the stable states in r²SCAN+rVV10 as single points on VASP's structures and spins, with its own PAW files and its own energies of the elements. It then searched each for a lower electronic state, with the spin free and the atoms held. The structures, the band edges, any change in a larger supercell and any hydrogen-like estimate are taken from the first calculation, so those aren't checked.", "levels_above_valence_band": {"(+2/+1)": {"VASP_eV": 0.02, "dft_eV": 0.03, "difference_as_percent_of_the_gap": 0.5}, "(+1/0)": {"VASP_eV": 0.46, "dft_eV": 0.45, "difference_as_percent_of_the_gap": -0.6}}, "formation_energy_from_the_elements_in_mid_gap": {"VASP_eV": 1.47, "dft_eV": 1.46, "difference_as_percent": -0.5}, "search_by_charge": {"+2": "It found no state more than 0.05 eV lower.", "+1": "It found no state more than 0.05 eV lower.", "0": "It found no state more than 0.05 eV lower."}}, "g0w0": {"method": "Our DFT code ran G₀W₀ from r²SCAN, without spin–orbit coupling, on the host's own cell, with a k-mesh of 4×4×4, and on the defect's closed shells, with the supercell's 54 sites and one k-point. A closed shell's quasiparticle gives the level with the atoms held, and our own code corrects that for the cell's size, taking its charge as a point. VASP's energy of the relaxation that follows is added where an electron leaves, and subtracted where one arrives. A level that takes several electrons at once is the mean of its steps. These levels weren't converged in the cell's size or checked against measurements, and a d or f level can depend strongly on the functional from which G₀W₀ starts.", "host's_gap_eV": 1.41, "levels": {"(+2/+1)": {"r²SCAN+rVV10's_level_as_percent_of_HSE06's_gap": 2, "G₀W₀'s_level_above_its_valence_band_eV": 0.02, "as_percent_of_its_gap": 2, "steps": [{"from_charge": 2, "to_charge": 1, "G₀W₀'s_level_with_the_atoms_held_eV": 0.28, "r²SCAN+rVV10's_relaxation_energy_eV": 0.08, "further_fall_to_the_orientation_as_found_eV": 0.07, "note": "That relaxation is to the final state as relaxed again from its copy nearest the initial structure. The further fall is probably an artefact of this supercell and its k-point. It enters the level as a relaxation does, since the larger supercell's change counts from the orientation as found.", "change_in_a_larger_supercell_eV": -0.1}]}, "(+1/0)": {"r²SCAN+rVV10's_level_as_percent_of_HSE06's_gap": 33, "G₀W₀'s_level_above_its_valence_band_eV": 0.43, "as_percent_of_its_gap": 31, "steps": [{"from_charge": 0, "to_charge": 1, "G₀W₀'s_level_with_the_atoms_held_eV": 0.3, "r²SCAN+rVV10's_relaxation_energy_eV": 0.17, "change_in_a_larger_supercell_eV": -0.03}]}}}}, "HSE06": {"method": {"name": "HSE06 supercell at one k-point, with the atoms relaxed from where r²SCAN+rVV10 left them after a search in PBEsol, and corrected for its size, with r²SCAN+rVV10's changes of energy in a larger supercell of 128 atoms at four k-points", "program": "Our DFT code, after the semilocal runs in VASP 6.6.1, with our own scripts for the search, the relaxations and the size correction", "known_error": "As it's run here, against 9 measured levels of interstitials (all in Si or Ge), this method was 0.13 eV off on average, or 12% of the gap (28% at worst), where guessing mid-gap is 26% off. Any that it didn't find in the gap (2) count as at its edge. That missed our pass mark, since it lacked over a fifth of the levels. It gave no value for 1 more. As it's run here, against 33 measured levels of 4d and 5d metals on a site (21 in Si or Ge), this method was 0.12 eV off on average, or 10% of the gap (32% at worst), and mostly too high, where guessing mid-gap is 26% off. Any that it didn't find in the gap (6) count as at its edge. That passed our mark. The tests of the method as it's run here weren't blind: the calculation, and our rules for which values count, were refined after results on those cases had been seen, though nothing was fitted to them."}, "values": {"host_band_gap_eV": 1.42, "stable_charges": [1, 0], "further_charges_may_be_stable": true, "transition_levels": [{"charges": "+1/0", "above_valence_band_eV": 0.39, "below_conduction_band_eV": 1.03}]}}, "DD-RSH-CAM": {"method": {"name": "DD-RSH-CAM supercell at one k-point, with the atoms relaxed from where r²SCAN+rVV10 left them after a search in PBEsol, and corrected for its size, with r²SCAN+rVV10's changes of energy in a larger supercell of 128 atoms at four k-points", "program": "Our DFT code, after the semilocal runs in VASP 6.6.1, with our own scripts for the search, the relaxations and the size correction", "known_error": "As it's run here, against 9 measured levels of interstitials (all in Si or Ge), this method was 0.23 eV off on average, or 20% of the gap (54% at worst), and mostly too high, where guessing mid-gap is 26% off. Any that it didn't find in the gap (2) count as at its edge. That missed our pass mark, since it lacked over a fifth of the levels. It gave no value for 1 more. As it's run here, against 31 measured levels of 4d and 5d metals on a site (21 in Si or Ge), this method was 0.17 eV off on average, or 13% of the gap (32% at worst), and mostly too high, where guessing mid-gap is 25% off. Any that it didn't find in the gap (6) count as at its edge. That passed our mark. It gave no value for 2 more. The tests of the method as it's run here weren't blind: the calculation, and our rules for which values count, were refined after results on those cases had been seen, though nothing was fitted to them."}, "values": {"host_band_gap_eV": 1.45, "stable_charges": [1, 0], "further_charges_may_be_stable": true, "transition_levels": [{"charges": "+1/0", "above_valence_band_eV": 0.42, "below_conduction_band_eV": 1.03}], "capture_of_a_carrier": {"check_of_the_relaxation_energy": {"method": "r²SCAN+rVV10 in VASP, on its own structures, corrected for each cell's size", "in_the_first_supercell_at_one_k_point_eV": 0.17, "in_128_atoms_with_four_k_points_eV": 0.13, "note": "With those four the defect's level is a partly filled band, which can hide a real Jahn–Teller distortion, so that cell's value may itself be too low."}, "charge_before": 1, "captures": "electron", "zero_phonon_line_eV": 1.03, "relaxation_energy_eV": 0.2, "mean_phonon_energy_meV": 26, "huang_rhys_factor": 7.6, "classical_barrier_to_nonradiative_capture_eV": 0.87, "emission_peak_if_radiative_eV": 0.83, "emission_width_at_300_K_eV": 0.25}}}}, "formation_energy_from_the_elements_in_mid_gap": {"about": "The guest comes from its element at 0 K, and any atom that it replaces returns to its own, so no compound limits their chemical potentials. The Fermi level is in the middle of HSE06's gap, and each method has its own lowest charge there. The elements have r²SCAN's structures and magnetic orders in each method, but for weak moments and moves worth under 0.05 eV, and any change that r²SCAN found in a larger supercell is added in each. Unless it's noted otherwise, the r²SCAN and rev-vdW-DF2 values are VASP's, shifted by our DFT code's difference from it on single points in r²SCAN. The HSE06 value comes from the same code and supercells as its levels, with no dispersion forces. The rev-vdW-DF2 value comes from single points in VASP on r²SCAN's structures and spins, at each charge within 0.5 eV of the lowest in r²SCAN. HSE06's and rev-vdW-DF2's formation energies haven't been checked against measurements. HSE06's value rests on elemental Pt, and a hybrid is poorly suited to a metal with partly filled d bands.", "r²SCAN+rVV10": {"program": "VASP, shifted towards our DFT code", "charge": 0, "energy_eV": 1.46}, "HSE06": {"program": "our DFT code", "charge": 0, "energy_eV": 1.22, "by_charge_with_fermi_level_at_valence_band_top_eV": {"+1": 0.83, "0": 1.22}}, "rev-vdW-DF2": {"program": "VASP, shifted towards our DFT code", "charge": 0, "energy_eV": 1.54}, "agreement": {"on_the_sign": "they agree", "spread_eV": 0.32, "spread_as_percent_of_the_mean_size": 23}}, "explaining_quantities": {"about": "These are for the first supercell, and the charges that came out stable, except those whose energy is only an estimate. Each functional relaxes from the last one's structure, and stops once it's predicted to gain under 8 meV more (16 in r²SCAN, after its first step), so distances may be a few hundredths of an Å off its own minimum, or still the last one's. One k-point can split bonds that should be equal, by as much as 6% for a soft centre in a narrow gap, and so a splitting of that size doesn't show a real distortion. A guest's move off its site may be false too. Orbitals are Kohn–Sham ones at the supercell's one k-point, which misses the band edges, and count from that functional's own valence-band top with no correction for the cell's charge, so they aren't transition levels. The nearest atoms needn't all be bonded.", "host_band_edges_on_r²SCAN+rVV10's_structure_with_the_mean_potentials_aligned": {"r²SCAN+rVV10": {"valence_band_top_eV": 0.0, "conduction_band_bottom_eV": 1.06}, "HSE06": {"valence_band_top_eV": -0.24, "conduction_band_bottom_eV": 1.18}}, "host_static_permittivity_in_r²SCAN_principal_values": [12.5, 12.5, 12.5], "r²SCAN+rVV10": {"moments_and_shares": "within VASP's atomic spheres", "by_charge": {"+2": {"nearest_atoms_Å": {"P": [2.3, 2.45, 2.45], "In": [2.74, 2.74, 2.79]}, "largest_move_of_a_host_atom_Å": 0.28, "the_cell's_moment_μB": 0, "highest_filled_orbital": {"eV": -0.1, "percent_on_the_guest": 28}, "lowest_empty_orbital": {"eV": 0.33, "percent_on_the_guest": 27}}, "+1": {"nearest_atoms_Å": {"P": [2.38, 2.4, 2.45], "In": [2.72, 2.72, 2.73]}, "largest_move_of_a_host_atom_Å": 0.23, "the_cell's_moment_μB": 1, "moment_on_the_guest_μB": 0.22, "highest_filled_orbital": {"eV": 0.06, "percent_on_the_guest": 21}, "lowest_empty_orbital": {"eV": 0.44, "percent_on_the_guest": 34}}, "0": {"nearest_atoms_Å": {"P": [2.44, 2.44, 2.45], "In": [2.67, 2.69, 2.7]}, "largest_move_of_a_host_atom_Å": 0.18, "the_cell's_moment_μB": 0, "highest_filled_orbital": {"eV": 0.3, "percent_on_the_guest": 32}, "lowest_empty_orbital": {"eV": 2.13, "percent_on_the_guest": 3}}}}, "HSE06": {"moments_and_shares": "Hirshfeld's and Voronoi's, in our DFT code", "by_charge": {"+1": {"no_atom_moved_in_this_functional": true, "nearest_atoms_Å": {"P": [2.38, 2.4, 2.45], "In": [2.72, 2.72, 2.73]}, "largest_move_of_a_host_atom_Å": 0.23, "the_cell's_moment_μB": 1, "moment_on_the_guest_μB": 0.25, "highest_filled_orbital": {"eV": 0.01, "percent_on_the_guest": 11}, "lowest_empty_orbital": {"eV": 0.81, "percent_on_the_guest": 22}}, "0": {"no_atom_moved_in_this_functional": true, "nearest_atoms_Å": {"P": [2.44, 2.44, 2.45], "In": [2.67, 2.69, 2.7]}, "largest_move_of_a_host_atom_Å": 0.18, "the_cell's_moment_μB": 0, "highest_filled_orbital": {"eV": 0.27, "percent_on_the_guest": 18}, "lowest_empty_orbital": {"eV": 2.58, "percent_on_the_guest": 2}}}}, "DD-RSH-CAM": {"moments_and_shares": "Hirshfeld's and Voronoi's, in our DFT code", "by_charge": {"+1": {"no_atom_moved_in_this_functional": true, "nearest_atoms_Å": {"P": [2.38, 2.4, 2.45], "In": [2.72, 2.72, 2.73]}, "largest_move_of_a_host_atom_Å": 0.23, "the_cell's_moment_μB": 1, "moment_on_the_guest_μB": 0.25, "highest_filled_orbital": {"eV": -0.01, "percent_on_the_guest": 9}, "lowest_empty_orbital": {"eV": 0.94, "percent_on_the_guest": 21}}, "0": {"no_atom_moved_in_this_functional": true, "nearest_atoms_Å": {"P": [2.44, 2.44, 2.45], "In": [2.67, 2.69, 2.7]}, "largest_move_of_a_host_atom_Å": 0.18, "the_cell's_moment_μB": 0, "highest_filled_orbital": {"eV": 0.24, "percent_on_the_guest": 16}, "lowest_empty_orbital": {"eV": 2.67, "percent_on_the_guest": 1}}}}}, "structure": {"host": {"relaxed_in": "r²SCAN+rVV10", "relaxed_by": "our DFT code", "cell": {"a": 5.886}, "sites": [["In", "4a", 0, 0, 0], ["P", "4c", 0.25, 0.25, 0.25]], "starting_structure": "a measured one from the Crystallography Open Database"}, "defect_in_r²SCAN+rVV10": {"supercell_vectors_Å": [[-8.829, 0.0, 8.829], [0.0, 8.829, 8.829], [-8.829, 8.829, 0.0]], "the_16_nearest_atoms_from_the_guest_by_charge_Å": {"+2": [["P", -0.85, -1.96, -0.84], ["P", -0.91, 0.97, 2.06], ["P", 2.06, 0.97, -0.9], ["In", -2.63, -0.38, 0.65], ["In", 0.66, -0.37, -2.63], ["In", 0.54, 2.69, 0.53], ["P", 2.05, -1.96, 2.05], ["In", 0.61, -3.47, 0.61], ["In", 0.58, -0.49, 3.53], ["In", 3.54, -0.49, 0.58], ["P", -3.92, 1.03, -0.95], ["In", -2.37, 2.46, -2.38], ["P", -0.94, 1.03, -3.92], ["P", -0.95, 4.0, -0.96], ["In", -2.39, -3.36, -2.4], ["P", -3.88, -2.0, 2.07]], "+1": [["P", 0.87, -0.9, 2.03], ["P", -2.04, -0.91, -0.88], ["P", 0.93, 2.07, -0.93], ["In", -0.59, -2.6, 0.55], ["In", 2.6, 0.63, 0.49], ["In", -0.51, 0.62, -2.6], ["P", -2.03, 2.06, 2.03], ["In", -0.57, 0.59, 3.5], ["In", -3.51, 0.59, 0.56], ["In", -0.55, 3.53, 0.55], ["In", 2.35, -2.34, -2.36], ["P", 0.93, -3.91, -0.94], ["P", 3.93, -0.93, -0.95], ["P", 0.94, -0.93, -3.93], ["In", 2.43, -2.37, 3.47], ["P", 3.88, 2.08, 2.07]], "0": [["P", -2.06, -0.9, -0.94], ["P", 0.94, -0.91, 2.06], ["P", 0.92, 2.07, -0.93], ["In", -0.59, -2.53, 0.58], ["In", 2.56, 0.6, 0.58], ["In", -0.59, 0.61, -2.56], ["P", -2.03, 2.04, 2.03], ["In", -0.54, 0.57, 3.5], ["In", -3.5, 0.57, 0.54], ["In", -0.55, 3.51, 0.55], ["In", 2.32, -2.31, -2.33], ["P", 0.92, -3.89, -0.92], ["P", 3.91, -0.91, -0.92], ["P", 0.91, -0.9, -3.91], ["P", -2.08, -3.86, 2.08], ["In", 2.41, -2.4, 3.49]]}}}, "notes": {"on all the methods": ["Charges from +4 to 0 were calculated, in a supercell of 54 atoms whose images lie 12.5 Å apart. There, at one mean-value k-point, away from Γ, VASP relaxed 64 defect structures with PBEsol, and then, with r²SCAN+rVV10, the best at each charge that the defect held. A relaxation stops, often at its first step in the second functional, once it is predicted to gain under 4 meV more in the first or 8 meV in the second (16 after its first step), and that gain is counted. One that runs out of steps may have up to 50 meV left. The size correction (after Kumagai and Oba) uses a static permittivity of 12.5. Of the structures in PBEsol, 48 began from random places, at charges of +3, +2, +1 and 0, and six of these came to no usable end. Where PBEsol left other forms near the best there, the lowest few were relaxed in r²SCAN+rVV10 too. That stage found no clearly lower state that is counted.", "Only its likeliest places and some random ones were calculated, so a lower one may have been missed.", "A guest that takes a host atom's site, and leaves that atom between the others, can count as this defect too, but the search often misses such forms. The values aren't compared with those of the two as separate defects, which may cost less.", "Only the nearest neighbours are listed, so longer bonds may be left out.", "Every value leaves out spin–orbit coupling, which in r²SCAN+rVV10 narrows the host's gap by 0.03 eV (3%). It is strong in the 5d shell of Pt, so any level or spin that involves that shell is less sure.", "The host was relaxed with its symmetry kept. On a coarser k-mesh that both codes took, VASP's gap with the supercell's PAW files differs from our DFT code's in HSE06 by −0.004 eV (−0.2%), and in DD-RSH-CAM by −0.016 eV (−1.1%).", "DD-RSH-CAM's share of exact exchange comes from the electronic permittivity in r²SCAN, and wasn't made self-consistent. Fitted to the screening in the random-phase approximation on r²SCAN's bands, its inverse range is 1.20 Å⁻¹.", "The search can still miss a lower structure. In 91 settled defects of a random sample, twelve further random starting structures at each charge that they held lowered the least energy at some Fermi level by over 0.1 eV in 11, in r²SCAN's first supercell. The median of those falls was 0.4 eV (17% of the gap), and the largest 1.9 eV. Counting unstable charges too, 27 of 424 states fell by over 0.1 eV. This record's values include no such further random structures.", "To scale any error here, 0.1 eV is 7.1% of this crystal's gap in HSE06. The tests and other runs of ours that the methods' notes cite mostly used earlier builds of the programs."], "on r²SCAN+rVV10": ["Aligned by the mean electrostatic potential, HSE06's valence-band top lies 0.24 eV below r²SCAN+rVV10's, and its conduction-band bottom 0.12 eV above r²SCAN+rVV10's, whose gap is 1.06 eV with the supercell's settings. Unless it is said below, a deep level stays put while those edges move, so its depth changes by that edge's shift.", "With r²SCAN+rVV10, VASP also relaxed the states that are stable or nearly so in a larger supercell, of 128 atoms whose images lie 16.6 Å apart, and corrected them likewise. That changed their energies by +0.15 eV at +3, +0.24 eV at +2, +0.14 eV at +1 and +0.10 eV at 0. In that cell they and the perfect crystal were last relaxed with four k-points in place of one, which by itself changed their energies by up to 0.17 eV. The results include those changes, while the structures and the relaxation that follows a capture are the first cell's. Any other charge takes the change of the nearest one that was repeated. Counting from the valence-band top, the first cell alone gave (+2/+1) at 0.12 eV; (+1/0) at 0.50 eV. A still larger cell might move the formation energy by up to as much again, either way.", "At a charge of +2, it has 3 P at 2.30 to 2.45 Å and 3 In at 2.74 to 2.79 Å. At a charge of +1, with one unpaired electron and 50% of the atoms' spin on one Pt and one P, it has 3 P at 2.38 to 2.45 Å and 3 In at 2.72 Å. At a charge of 0, it has 3 P at 2.44 Å and 3 In at 2.67 to 2.70 Å.", "From its element at 0 K, whatever else that would form, it costs 1.37 eV less.", "At a charge of +1 the defect can capture an electron from the conduction-band bottom, which frees 0.95 eV. The atoms then move, by 2.2 amu^½ Å in mass-weighted distance, and give 0.17 eV to phonons, so the emission peaks at 0.78 eV. Of that relaxation, 0.04 eV is the correction for the cell's size, mostly for the ions' polarisation beyond it. The motion and its forces are only those within the cell. By the forces that set off that motion, the phonons' mean energy is 26 meV, and so the Huang–Rhys factor is 6.7. That makes the band 0.16 eV wide at half its height in the cold, and 0.23 eV at 300 K. The two states' parabolas cross 0.87 eV up, which is the classical barrier to capture without light. Any error in HSE06's gap passes into these energies. Stiff modes rule the phonons' mean energy, so the Huang–Rhys factor is a lower bound. This isn't the light of a transition within Pt's own d or f shells, which wasn't calculated. In our tests of an earlier version of this method in GaN, emission peaks were 0.15 to 0.9 eV too low, or 4 to 26% of its gap.", "Where Pt has a partly filled d or f shell, its levels are less sure, since r²SCAN misplaces such a shell. No run was made at a negative charge, since the search stops where PBEsol shows no level of the defect's own for more electrons, so such a state isn't ruled out. That near the valence-band top, and at so high a charge, (+2/+1) may not lie in the gap at all, given the error of the correction for the cell's size.", "These numbers aren't settled, and are only for information. With the Fermi level at the valence-band top, the formation energy came out at 3.70 eV at a charge of +4 and 2.56 eV at +3.", "The level (+2/+1) lies inside r²SCAN's own valence band, and would leave the gap if it moved with that edge to HSE06's.", "The chemical potentials rest on energies at 0 K in r²SCAN+rVV10, by our DFT code, of the elements, the host and any competing phases, each relaxed within its symmetry and searched for lower magnetic states in small cells. Those phases were picked from lists of known and predicted crystals by earlier calculations and learned potentials' estimates, so one may have been missed. Unmeasured cells that seem to be only the host with a little of the guest weren't counted."], "on HSE06": ["Our DFT code then relaxed the perfect cell and six of the defect's structures in HSE06, on the same lattice but without dispersion forces. The perfect cell's atoms hardly moved. The valence-band top is the perfect cell's highest level, moved by HSE06's step from its k-point to the true top, and the gap of 1.4 eV is HSE06's by our DFT code.", "At each structure's end our DFT code searched for a lower electronic state, with the net spin free. The atoms were held in that search, so it can miss a state that is lower only once they have moved. For the states that count it found none more than 0.03 eV lower.", "With r²SCAN+rVV10, VASP also relaxed the states that are stable or nearly so in a larger supercell, of 128 atoms whose images lie 16.6 Å apart, and corrected them likewise. That changed their energies by +0.15 eV at +3, +0.24 eV at +2, +0.14 eV at +1 and +0.10 eV at 0. In that cell they and the perfect crystal were last relaxed with four k-points in place of one, which by itself changed their energies by up to 0.17 eV. HSE06 wasn't run in that cell, and its energies at those charges are given the same changes. Any other charge takes the change of the nearest one that was repeated.", "No negative state was found to be stable in the gap.", "Counting from the valence-band top, the study from r²SCAN+rVV10's energies, in the same gap, has (+2/+1) at 0.02 eV; (+1/0) at 0.46 eV.", "At a charge of +1, with one unpaired electron and 59% of the atoms' spin on one Pt and two P, it has 3 P at 2.38 to 2.45 Å and 3 In at 2.72 Å. At a charge of 0, it has 3 P at 2.44 Å and 3 In at 2.67 to 2.70 Å.", "The defect's own relaxation in HSE06 gained 0.04 eV at +4, 0.02 eV at +3, 0.02 eV at +2, 0.00 eV at +1 and 0.00 eV at 0.", "The atoms then move, by 2.2 amu^½ Å in mass-weighted distance, and give 0.19 eV to phonons, so the emission peaks at 0.84 eV. Of that relaxation, 0.04 eV is the correction for the cell's size, mostly for the ions' polarisation beyond it. The motion and its forces are only those within the cell. By the forces that set off that motion, the phonons' mean energy is 26 meV, and so the Huang–Rhys factor is 7.2. That makes the band 0.17 eV wide at half its height in the cold, and 0.24 eV at 300 K. The two states' parabolas cross 0.93 eV up, which is the classical barrier to capture without light. Any error in HSE06's gap passes into these energies. Stiff modes rule the phonons' mean energy, so the Huang–Rhys factor is a lower bound. This isn't the light of a transition within Pt's own d or f shells, which wasn't calculated. This hybrid's light, as it's calculated here, wasn't checked against measurement.", "Where Pt has a partly filled d or f shell, its levels are less sure, since its starting structures and spins come from semilocal functionals, and a hybrid too can misplace such a shell. No run was made at a negative charge, since the search stops where PBEsol shows no level of the defect's own for more electrons, so such a state isn't ruled out."], "on DD-RSH-CAM": ["Our DFT code then relaxed the perfect cell and six of the defect's structures in DD-RSH-CAM, on the same lattice but without dispersion forces. The perfect cell's atoms hardly moved. The valence-band top is the perfect cell's highest level, moved by DD-RSH-CAM's step from its k-point to the true top, and the gap of 1.5 eV is DD-RSH-CAM's by our DFT code. DD-RSH-CAM's share of exact exchange falls from 100% at short range to 10% at long range, which is the inverse of the crystal's electronic permittivity, and is half way between at 0.4 Å.", "At each structure's end our DFT code searched for a lower electronic state, with the net spin free. The atoms were held in that search, so it can miss a state that is lower only once they have moved. For the states that count it found none more than 0.03 eV lower.", "With r²SCAN+rVV10, VASP also relaxed the states that are stable or nearly so in a larger supercell, of 128 atoms whose images lie 16.6 Å apart, and corrected them likewise. That changed their energies by +0.15 eV at +3, +0.24 eV at +2, +0.14 eV at +1 and +0.10 eV at 0. In that cell they and the perfect crystal were last relaxed with four k-points in place of one, which by itself changed their energies by up to 0.17 eV. DD-RSH-CAM wasn't run in that cell, and its energies at those charges are given the same changes. Any other charge takes the change of the nearest one that was repeated.", "No negative state was found to be stable in the gap.", "Counting from the valence-band top, the study from r²SCAN+rVV10's energies, in HSE06's gap of 1.4 eV, has (+2/+1) at 0.02 eV; (+1/0) at 0.46 eV. That puts (+2/+1) 1.39 eV and (+1/0) 0.95 eV below HSE06's conduction-band bottom.", "At a charge of +1, with one unpaired electron and 59% of the atoms' spin on one Pt and two P, it has 3 P at 2.38 to 2.45 Å and 3 In at 2.72 Å. At a charge of 0, it has 3 P at 2.44 Å and 3 In at 2.67 to 2.70 Å.", "The defect's own relaxation in DD-RSH-CAM gained 0.02 eV at +4, 0.01 eV at +3, 0.01 eV at +2, 0.00 eV at +1 and 0.00 eV at 0.", "The atoms then move, by 2.2 amu^½ Å in mass-weighted distance, and give 0.20 eV to phonons, so the emission peaks at 0.83 eV. Of that relaxation, 0.04 eV is the correction for the cell's size, mostly for the ions' polarisation beyond it. The motion and its forces are only those within the cell. By the forces that set off that motion, the phonons' mean energy is 26 meV, and so the Huang–Rhys factor is 7.6. That makes the band 0.17 eV wide at half its height in the cold, and 0.25 eV at 300 K. The two states' parabolas cross 0.87 eV up, which is the classical barrier to capture without light. Any error in DD-RSH-CAM's gap passes into these energies. Stiff modes rule the phonons' mean energy, so the Huang–Rhys factor is a lower bound. This isn't the light of a transition within Pt's own d or f shells, which wasn't calculated. This hybrid's light, as it's calculated here, wasn't checked against measurement.", "Where Pt has a partly filled d or f shell, its levels are less sure, since its starting structures and spins come from semilocal functionals, and a hybrid too can misplace such a shell. No run was made at a negative charge, since the search stops where PBEsol shows no level of the defect's own for more electrons, so such a state isn't ruled out."]}, "run_times": ["HSE06 single point, with a search for lower states, in our DFT code, 2 runs (54 to 55 atoms): 11 to 14 s each on one H200.", "HSE06 relaxation, with a search for lower states, in our DFT code, 7 runs (54 to 55 atoms): 12 to 31 s each on one H200.", "HSE06 band edges of the host in our DFT code (2 atoms): 4 s on 16 vCPUs (AMD EPYC).", "DD-RSH-CAM single point, with a search for lower states, in our DFT code, 2 runs (54 to 55 atoms): 10 to 26 s each on one H200.", "DD-RSH-CAM relaxation, with a search for lower states, in our DFT code, 7 runs (54 to 55 atoms): 10 to 63 s each on one H200.", "DD-RSH-CAM band edges of the host in our DFT code (2 atoms): 5 s on 16 vCPUs (AMD EPYC).", "HSE06 single point of a reference in our DFT code (1 atoms): 9 s on 8 vCPUs (AMD EPYC).", "r²SCAN+rVV10 single point, with a search for lower states, in our DFT code, 4 runs (54 to 55 atoms): 58 to 124 s each on 8 vCPUs (AMD EPYC).", "r²SCAN+rVV10 single point of a reference in our DFT code (1 atoms): 4 s on 8 vCPUs (AMD EPYC).", "G₀W₀ of the host in our DFT code (2 atoms): 6 s on 16 vCPUs (AMD EPYC).", "G₀W₀ of a doped supercell in our DFT code, 2 runs (55 atoms): 92 to 217 s each on 16 vCPUs (AMD EPYC)."]}